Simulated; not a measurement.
{"formula": "SrRhPdGe2", "space_group": "I-4m2", "property": "orbital make-up of the electronic states", "method": {"name": "r²SCAN, with Löwdin's projections of the states", "program": "our DFT code", "known_error": "In our tests on 61 crystals, our DFT code and VASP agreed within 0.05 eV on a centre and 1 point on a share nine times in ten, but another choice of orbitals often changes a share by 10 to 60% of itself, and typically moves a centre by 0.1 eV, or by 0.3 for an early metal's d and 0.7 for a metal's p."}, "notes": ["Our DFT code projects the states on free atoms' orbitals, made orthogonal by Löwdin's method, and our own script averages over energy, so counts and shares are approximate.", "A shell's centre is the mean energy of the middle 80% of its filled states, over all its element's atoms, and its marks are the means around their 10% and 90% points. Its count includes its share of the bonds, so a formally empty shell has one too.", "Energies are from the Fermi level, and states are counted down to −12 eV, or −17 for Ge 4s and Ge 4p. A shell may have gaps between its marks, so its centre is a mean and needn't be a level. Weight in a distant band can pull a mark far out, and the centre too.", "Densities of states are of both spins, and are converged to about 5%, except beside narrow peaks and in dips. Those at the Fermi level are averaged over about 0.1 eV, so beside a steep edge they take in its tail.", "The rest of the states lies in shells that aren't named, such as most elements' outer s, or in no orbital, as between the atoms. Most metals' empty p shells aren't projected on, so their neighbours' counts and shares take in part of that weight.", "The empty d shell of Sr is projected on for the shares, and not for the counts.", "The d shell of Sr is wide enough to take in part of the neighbours' states, so its weight at the Fermi level can be too high."], "values": {"filled_shells": {"Rh 4d": {"electrons_per_atom": 8.5, "centre_eV": -2.76, "lower_mark_eV": -4.7, "upper_mark_eV": -1.1}, "Pd 4d": {"electrons_per_atom": 9.3, "centre_eV": -3.85, "lower_mark_eV": -5.3, "upper_mark_eV": -2.2}, "Ge 4s": {"electrons_per_atom": 1.5, "centre_eV": -9.04, "lower_mark_eV": -10.4, "upper_mark_eV": -3.4}, "Ge 4p": {"electrons_per_atom": 3.0, "centre_eV": -3.35, "lower_mark_eV": -5.6, "upper_mark_eV": -0.6}}, "states_at_the_fermi_level_per_eV_per_atom": 0.61, "mean_states_per_eV_per_atom_in_ranges_from_the_fermi_level": {"−1.5 to 0 eV": 0.44, "−0.3 to 0 eV": 0.62, "0 to 0.3 eV": 0.64, "0 to 1.5 eV": 0.47}, "shares_at_the_fermi_level_percent": {"Ge 4p": 31, "Rh 4d": 31, "Pd 4d": 15, "Sr 4d": 13, "Ge 4s": 2, "the rest": 8}, "states_at_the_fermi_level_per_eV_per_atom_of_its_element": {"Sr 4d": 0.4, "Rh 4d": 0.93, "Pd 4d": 0.46, "Ge 4s": 0.037, "Ge 4p": 0.48}}, "structure": {"cell": {"a": 4.284, "c": 10.584}, "sites": [["Sr", "2a", 0, 0, 0], ["Rh", "2c", 0, 0.5, 0.25], ["Pd", "2d", 0, 0.5, 0.75], ["Ge", "4e", 0, 0, 0.3697]], "relaxed_in": "r²SCAN", "starting_structure": "a calculated one from the Open Quantum Materials Database"}, "ground_state": {"method": "r²SCAN", "program": "our DFT code", "energy_above_hull_meV_per_atom": 43, "magnetic_order": "none"}, "notes_on_the_results": {"notes": ["Within 1.5 eV of the Fermi level the density of states, per eV and atom and averaged over about 0.1 eV, is highest (0.65) at +0.15 eV. It stays above half of that from −0.53 to +1.23 eV. Within 1.5 eV of the Fermi level it is lowest (0.28) at the upper end of that range."]}, "run_times": {"this_property": ["Our DFT code, r²SCAN single point with density of states, 2 runs (5 atoms, 9×9×9 k-mesh, 17×17×17 k-mesh for the density of states): 1.9 to 2.2 min each on 4 vCPUs (Intel Xeon).", "Of these, the runs added for the analysis of the shells (methods run: r²SCAN) used 8.9 vCPU-minutes.", "Of these, the runs added for the analysis of the Fermi level (methods run: r²SCAN) used 7.8 vCPU-minutes.", "A calculation may also rest on runs that weren't added for it."]}}